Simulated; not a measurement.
{"step": "cyclo[CCHCHCHCH]* → CHCHCHCCH*", "face": "MnP-type RhSi(011)", "about": "Part of a network of reactions for the thermal atomic layer deposition of RhSi on itself. The slab was cut from the crystal at rev-vdW-DF2's lattice (a = 5.570, b = 3.107, c = 6.393 Å), and is 7.0 Å thick, with its lowest 50% of atoms held and Si outermost. In rev-vdW-DF2 it had the lowest surface energy of 38 endings of 9 low-index faces that aren't polar, each in its smallest cell, at chemical potentials midway between those of the film's equilibria with its two neighbouring solids. In rev-vdW-DF2's tests of this slab with Cl, CO and an adatom, a finer k-mesh than the energies' moved an energy of adsorption by up to 0.02 eV (1.2%), and more held layers by 0.05 eV (3.8%), where the percentages are of those energies' mean size. The film is taken to be this form of the crystal, though it may grow in another, or be amorphous.", "method": "Plane-wave PAW DFT in our DFT code. rev-vdW-DF2 made the structures and vibrations, from starts that learned potentials proposed, and r²SCAN+rVV10, optB88-vdW and RPBE are single points on those structures. optB88-vdW is close kin to rev-vdW-DF2, so their agreement shows little, and RPBE has no dispersion, so it binds large fragments too weakly. A star marks what is adsorbed. Each fragment is alone in its cell on a clean face, where a film that grows is crowded and rough. Energies are electronic, with no zero-point energy unless they say so. The slab is Rh48Si48, with its lowest 48 atoms held, in a cell of 1.58 nm² by 25 Å, with a dipole correction. Its k-mesh is 2×2 shifted for structures and 2×2 shifted for energies, which are extrapolated from a Gaussian smearing of 0.2 eV. Each energy had a search for lower electronic states. rev-vdW-DF2's also tested for a magnet, and the other methods have spin only where it found one. Wavenumbers are with the slab held still, so by the reduced mass the stretch of a bond to one of its atoms is too low, by up to about half where that atom is much the lighter. Reactants and products are each at their lowest found, and apart, from runs that aren't among those timed here. Atoms count as bonded within 1.22 times the sum of their covalent radii plus 0.1 Å, and hollows of different stacking aren't told apart.", "search": "The learned potential PET-MAD began 18 scans and 40 guesses with the bonds half made, and refined the lowest, which it also tried at 24 other places. Another learned potential climbed from 32 copies of the lowest tops. DFT tried 3 of the lowest paths, and a lower one may exist. Moves between sites and conformers are taken to be faster than the step. One calculator jumped between all these structures, which is the likely cause of any warning on its trajectory's energy.", "known_errors": ["Against 15 barriers of small molecules on Ru, Rh, Ir and NiAl, derived from measurements (three are those of functionals that match molecular beams, one of them RPBE), the mean absolute error was 0.41 eV (46% of the mean size) in rev-vdW-DF2, 0.50 (55%) in r²SCAN+rVV10, 0.35 (39%) in optB88-vdW and 0.16 (18%) in RPBE. On average rev-vdW-DF2 put the 7 from the gas 0.56 eV (77%) too low, the 5 splittings on the surface 0.29 eV (31%) too low and the 3 recombinations 0.28 eV (22%) too high. In rev-vdW-DF2, 29 differences between them of over 0.2 eV (0.87 on average) were 58% off, and 86% had the right sign. So rev-vdW-DF2 missed our pass mark (0.2 eV and 25%, with differences under 50% off and 85% right in sign). RPBE met it. Trends between faces are barely tested. No measured case had a halogen, a precursor or a large ligand, or was on Mo or a silicide.", "A random 162 steps were searched again on PET-MAD alone, about three times as hard and from another seed. In rev-vdW-DF2 its top was over 0.1 eV lower (about 14% of a typical barrier) in 24, and that much higher in 11. Only 10 of the lower ones were converged saddles that lead to the products, and those were at most 0.5 eV lower.", "As a test of the program alone, VASP made r²SCAN+rVV10 single points on the same structures for 1099 steps of smaller fragments without spin. Its barriers differed from our DFT code's by a mean 0.004 eV (0.6% of their mean size), and by at most 0.03."], "outcome": "The top is a saddle that was converged on DFT's forces, with a negative curvature along its mode. DFT relaxations from its two sides gave the structures before and after it. Those could stop at 0.05 eV/Å, so either may be a shelf and no true minimum.", "top_above_the_reactants_eV": {"rev-vdW-DF2": 1.43, "r²SCAN+rVV10": 1.47, "optB88-vdW": 1.42, "RPBE": 1.34, "range": "0.13 eV, 9% of their mean size (0.05 eV without RPBE)"}, "reaction_energy_eV": {"rev-vdW-DF2": 0.63, "r²SCAN+rVV10": 0.63, "optB88-vdW": 0.65, "RPBE": 0.83, "range": "0.20 eV, 29% of their mean size (0.02 eV without RPBE)", "signs": "agree"}, "rates": {"about": "By transition-state theory, at kT/h over the highest in free energy of the top and the two sides, with no tunnelling, diffusion or count of equivalent paths. Where two fragments meet, a constant is per site, and is to be multiplied by both coverages. The adsorbate's atoms vibrate harmonically on a rigid slab, with imaginary modes and those under 50 cm⁻¹ raised to that, which understates the entropy of what is loosely bound.", "°C": [200, 300, 400], "forward": {"rev-vdW-DF2_zero_point_change_to_the_top_eV": -0.08, "rev-vdW-DF2_prefactor_over_the_top_at_300_°C_per_s": "5.3e+12", "log10_rate_constant_per_s": {"rev-vdW-DF2": [-1.7, 0.9, 2.7], "r²SCAN+rVV10": [-2.2, 0.5, 2.3], "optB88-vdW": [-1.6, 0.9, 2.7], "RPBE": [-0.8, 1.6, 3.3], "range": [1.4, 1.1, 1.0], "range_without_RPBE": [0.6, 0.4, 0.4]}}, "backward": {"rev-vdW-DF2_zero_point_change_to_the_top_eV": -0.01, "rev-vdW-DF2_prefactor_over_the_top_at_300_°C_per_s": "1.8e+13", "log10_rate_constant_per_s": {"rev-vdW-DF2": [4.8, 6.3, 7.4], "r²SCAN+rVV10": [4.3, 5.9, 7.0], "optB88-vdW": [5.0, 6.5, 7.6], "RPBE": [7.8, 8.8, 9.5], "range": [3.5, 2.9, 2.5], "range_without_RPBE": [0.7, 0.6, 0.6]}}}, "in_rev-vdW-DF2": {"apart": {"cyclo[CCHCHCHCH]*": "C to 1 Rh and 1 Si; C to 1 Si", "CHCHCHCCH*": "C to 1 Rh and 1 Si (×2); C to 1 Rh; C to 1 Si"}, "along_the_path": {"before": {"eV_against_the_top_on_the_structures_mesh": -1.13, "parting_C6–C8_Å": 1.48, "bonded": "C to 1 Si (×2); C to 1 Rh"}, "top": {"eV_against_the_top_on_the_structures_mesh": 0.0, "parting_C6–C8_Å": 2.27, "bonded": "C to 1 Si (×2); C to 1 Rh and 1 Si"}, "after": {"eV_against_the_top_on_the_structures_mesh": -0.15, "parting_C6–C8_Å": 2.84, "bonded": "C to 1 Si (×2); C to 1 Rh"}}, "at_the_top": {"bonds_to_the_slab_Å": {"C1–Si(s)": [1.89], "C6–Si(s)": [1.91], "C8–Rh(s)": [2.02], "C8–Si(s)": [2.43]}, "own_bonds_Å": {"C1–C2": 1.39, "C2–H3": 1.09, "C2–C4": 1.41, "C4–H5": 1.09, "C4–C6": 1.4, "C6–H7": 1.1, "C1–C8": 1.43, "C8–H9": 1.1}, "bader_charge_e": -1.24, "bader_charges_e": {"C1": -0.61, "C2": -0.0, "H3": 0.05, "C4": 0.0, "H5": 0.05, "C6": -0.66, "H7": 0.05, "C8": -0.2, "H9": 0.09}, "work_function_eV": {"clean": 4.84, "with_it": 4.34}, "d_band_centre_of_the_bonded_atoms_when_clean_eV": -2.06, "largest_move_of_a_slab_atom_Å": 0.23, "wavenumbers_cm-1": "299i 82 147 219 249 336 424 505 549 639 708 767 806 860 908 1018 1041 1053 1106 1236 1288 1392 1448 2993 3008 3047 3084", "structure_Å": "C1 0.00 0.00 1.73; C2 -0.62 0.66 2.79; H3 -1.50 0.27 3.30; C4 -0.07 1.92 3.06; H5 -0.32 2.45 3.99; C6 0.80 2.51 2.14; H7 1.47 3.29 2.52; C8 1.26 0.47 1.25; H9 2.15 0.48 1.90; Si(s) -0.69 -0.83 0.17; Si(s) 0.69 2.60 0.23; Rh(s) 1.34 0.42 -0.77"}}, "run_times": ["a search for a fragment's poses with the learned potential PET-MAD (105 atoms): 1,056 s on 16 vCPUs (Intel Xeon).", "a search for a step's saddles with the learned potential PET-MAD (105 atoms): 1,279 s on 16 vCPUs (Intel Xeon).", "rev-vdW-DF2 search for a saddle and its ends in our DFT code, with the learned potential PET-MAD choosing the steps, 2 runs (105 atoms): 669 to 1,145 s each on 16 vCPUs (AMD EPYC, Intel Xeon).", "rev-vdW-DF2 relaxation of a slab in our DFT code (96 atoms): 34 s on 16 vCPUs (AMD EPYC).", "rev-vdW-DF2 single point on a slab in our DFT code, with a search for lower electronic states, 3 runs (96 to 105 atoms): 30 to 483 s each on 16 vCPUs (AMD EPYC).", "r²SCAN+rVV10 single point on a slab in our DFT code, with a search for lower electronic states, 2 runs (96 to 105 atoms): 138 to 305 s each on 16 vCPUs (AMD EPYC, Intel Xeon).", "optB88-vdW single point on a slab in our DFT code, with a search for lower electronic states, 2 runs (96 to 105 atoms): 26 to 42 s each on 16 vCPUs (AMD EPYC).", "RPBE single point on a slab in our DFT code, with a search for lower electronic states, 2 runs (96 to 105 atoms): 19 to 31 s each on 16 vCPUs (AMD EPYC).", "searches for saddles and their ends with a learned potential, and not DFT (105 atoms): 21 s on one shared H100.", "rev-vdW-DF2 force constants of an adsorbate by finite differences in our DFT code, 2 runs (105 atoms): 464 to 3,674 s each on 16 vCPUs (AMD EPYC, Intel Xeon)."]}